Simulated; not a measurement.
{"title": "Selective deposition: a molecule's loss from a full layer of HexSH [hexanethiol] on amorphous Al₂O₃ with 7.2 OH per nm², by heat", "notation": "A star marks what is bound to the surface. Where an atom or a bond is called the face's, it may be the layer's.", "scope": "Only a few sorts of loss were searched, and “the by-product” is whatever leaves the layer. The molecule's going back as it came isn't among them. A step that takes a proton of the face's was tried only for a molecule with one nearby. No other isomer of what leaves was searched.", "series": [{"series": "Selective deposition: a molecule's loss from a layer of HexSH [hexanethiol] on each surface, by heat", "what_changes": "the surface"}, {"series": "Selective deposition: a molecule's loss from a layer of each inhibitor on amorphous Al₂O₃ with 7.2 OH per nm², by heat", "what_changes": "the inhibitor"}], "method": {"slab": "The slab was cut from a glass that the learned potential PET-MAD-S 1.6 quenched from the melt, and that r²SCAN+rVV10 relaxed to zero stress. Its lower part is held, and carries three split water molecules. That potential placed the water, and annealed the slab, and r²SCAN+rVV10 then chose among several forms. It carries a layer of C₆H₁₃S from HexSH, held by S–Al bonds, in place of some of the face's OH (HexSH + OH* → C₆H₁₃S* + H₂O), with 5 in the cell, or 4.5 per nm². Learned potentials proposed that packing, and it's full by our own criterion. For each sort of loss up to three molecules were tried, from the half that the potential finds better held (or the nearest pairs, for a disulfide), and the easiest is given. A weaker one may go sooner, and the last ones later. For this record DFT relaxed all but the 52 held atoms of the slab's 201 (Al₃₆C₃₀H₇₄S₅O₅₆), in a periodic cell of 10.36 by 10.70 Å at 90° (1.11 nm²) that is 35 Å high.", "dft": "Plane-wave PAW DFT, with a cutoff of 540 eV (around which the plane waves fade out), the Γ point alone, Gaussian smearing of 0.01 eV and a dipole correction. Each gas is one molecule in a box, at the same cutoff. Structures were converged on r²SCAN+rVV10's own forces, to 0.03 eV/Å unless a doubt says otherwise, by our optimiser, in which a learned potential only chooses the next point. Each energy is then a single point with a search for lower electronic states, magnetic ones included. The values in HSE06-D3(BJ), optB88-vdW, rev-vdW-DF2 and ωB97M-V are such single points on r²SCAN+rVV10's structures, and not those methods' own minima or saddles.", "search_for_reactions": "The sorts of reaction were chosen by rule, from the molecule's groups and the face's sites. Each was searched with the potential PET-MAD (PET-MAD-S 1.6, learned from r²SCAN without spin), with D3(BJ) added, from many conformers at a few sites of each kind, by climbing from half-made bonds and by driving them. DFT followed the likeliest paths of the likeliest sorts, going by their tops and by how firmly their products are held. A product is its own path's, and a lower one may lie at another site. A saddle has a negative curvature in DFT, and was followed down on both sides. No barrier was searched for between the layer and a path's own start. A lower path, or another reaction altogether, may exist.", "warnings": "The optimiser's points go through the program's interface for dynamics, which can warn of a trajectory's energy whenever the search jumps to an unrelated structure. A real change of electronic state at a given structure shows against its single point, and is then listed as a doubt.", "states": "All of these are r²SCAN+rVV10's, unless a key names another method. An atom's number is its place in the cell, and a bonded neighbour is any atom within about 1.3 times the sum of the covalent radii, which at a saddle can be a mere contact. Energies count from the surface before the step, with any arriving gas far away. An imaginary wavenumber is from DFT's curvature along a direction that the optimiser's model gave, so its size is a lower limit. A slab's gap and edges are those of the whole thin slab at its k-points, surface states and underside included, so they aren't the material's own. Where a molecule has no bound empty level, its LUMO is a state of its box. The dipole is the whole cell's, and is positive where its positive end is on top. Lists of vibrations hold the other atoms still, and so can give a smaller imaginary one. Positions are those of the molecule and the atoms that hold it, with the vacuum along +z."}, "known_errors": ["This method's transition states missed our check against measurements: r²SCAN+rVV10 put 18 of 19, mostly of small molecules on silicon and metals, lower against the gas than experiments do, and was off by 0.38 eV on average (76% of their mean size, or 3.7 decades in a rate at 250 °C), and rev-vdW-DF2 by 0.30 eV (59%). A second check judged r²SCAN+rVV10's mean errors by pass marks that we fixed beforehand. Its measurements are mostly of small molecules, and its desorptions mostly of weakly bound ones, near 200 K. The 55 free-energy barriers to desorption from metals were 22% off, mostly too high, which passes, but is no better than guessing one value for all (rev-vdW-DF2 was 30% off, mostly too low, and misses). Without Au and Ag r²SCAN+rVV10's error is 32%, which would miss. The 31 on bare oxides and graphite were 18% off, which passes (rev-vdW-DF2 was 29% off, and misses). The 20 prefactors of desorption were 1.5 decades off, mostly too high, which only just passes, but is no better than guessing one value for all. The 16 free-energy barriers to a first reaction on metals were 26% off, mostly too low, which misses (rev-vdW-DF2 was 26% off, mostly too low, and misses). The 14 free-energy barriers to a layer's decomposition on metals were 51% off, mostly too high, which misses, and is no better than guessing one value for all (rev-vdW-DF2 was 50% off, and misses). The worst was four times too high, in a perfect layer that left its fragments no free site, and 3 more layers gave no value. The 10 chances that a precursor reacts at a collision were 4.2 decades off, too high in 8, which misses, and is no better than guessing one value for all (rev-vdW-DF2 was 4.0 decades off, too high in 8, and misses). About half of those references are our estimates from the dose that saturates a face, whereas the calculation is for its best site. The 12 chances that H₂ or CH₄ reacts at a collision with a metal were 1.6 decades off, too high in 12, which passes (rev-vdW-DF2 was 1.0 decades off, too high in 10, and passes). The 43 full layers' densities were 27% off, which misses. On metals the outcome was right for 42 of 43 molecules that react on heating, and 18 of 27 that leave whole, which misses. Another 5 of its slowest cases hadn't ended. No rate was checked for a precursor of Mo, Ru or Hf, on a native oxide, or for any precursor on a layer.", "Outside the rates, energies are electronic ones, extrapolated to no smearing, with no zero-point, thermal or entropy terms and no spin–orbit coupling. They hold for this slab and coverage, and the slab's size wasn't varied for this case.", "The layer is one small, perfect patch, and its neighbours' rearranging adds noise to every energy. A molecule beside a gap, a step or an earlier loss may go much sooner. One that has made further bonds to the face or to its neighbours, which this layer leaves out, may go much later.", "These are calculated steps on ideal slabs, and no forecast of whether or where a film grows, even where the methods agree. A rule that we built on such steps called 22 of 50 published cases of selective deposition rightly (44%), where always saying “no selectivity” gets 25.", "The Al₂O₃ slab isn't in its lowest form. The values here count from the slab as it was prepared, unless they say otherwise."], "doubts": ["This is one patch of 1.1 nm² of one glass, whose sites differ from each other and from other patches'."], "reactions": [{"sort": "leaving with a proton of the face's", "equation": "C₆H₁₃S* + H* → HexSH", "reacting_bonds": {"where_the_path's_search_began": "with the proton of an OH bonded to three Al, for the first molecule that was tried", "bonds_to_form": ["H101–S108"], "bonds_to_break": ["O79–H101"], "bonds_free_to_break_or_stay": ["S108–Al75"]}, "outcome": "One saddle was found on the path.", "values": [{"quantity": "energy of the highest saddle, from the surface before it", "eV": {"r²SCAN+rVV10": 1.05, "HSE06-D3(BJ)": 1.05, "optB88-vdW": 1.11, "rev-vdW-DF2": 1.06, "ωB97M-V": 1.15}, "agreement": "The slab's 5 methods with dispersion agree on the sign, and span 0.10 eV, or 10% of r²SCAN+rVV10's value."}, {"quantity": "reaction energy with all the products on the surface, from the surface before it", "eV": {"r²SCAN+rVV10": 0.3, "HSE06-D3(BJ)": 0.28, "optB88-vdW": 0.32, "rev-vdW-DF2": 0.33, "ωB97M-V": 0.28}, "agreement": "The slab's 5 methods with dispersion agree on the sign, and span 0.05 eV, or 17% of r²SCAN+rVV10's value."}, {"quantity": "reaction energy with the by-product in the gas, from the surface before it", "eV": {"r²SCAN+rVV10": 1.74, "HSE06-D3(BJ)": 1.71, "optB88-vdW": 2.2, "rev-vdW-DF2": 1.82, "ωB97M-V": 1.9}, "agreement": "The slab's 5 methods with dispersion agree on the sign, and span 0.49 eV, or 28% of r²SCAN+rVV10's value."}, {"quantity": "desorption energy of the by-product, which includes the surface's relaxation afterwards, with no barrier searched for", "eV": {"r²SCAN+rVV10": 1.44, "HSE06-D3(BJ)": 1.43, "optB88-vdW": 1.89, "rev-vdW-DF2": 1.49, "ωB97M-V": 1.62}, "agreement": "The slab's 5 methods with dispersion agree on the sign, and span 0.46 eV, or 32% of r²SCAN+rVV10's value."}], "states": [{"state": "the path's start", "is": "a minimum", "energy_eV": 0.05, "lengths_Å": {"H101–S108": 3.18, "O79–H101": 1.05, "S108–Al75": 2.22}}, {"state": "the saddle", "is": "a saddle", "energy_eV": 1.05, "lengths_Å": {"H101–S108": 1.65, "O79–H101": 1.33, "S108–Al75": 2.32}, "angles_deg": {"O79–H101–S108": 142, "Al75–S108–H101": 60}, "imaginary_wavenumber_per_cm": 1118, "bonded_neighbours_Å": {"Al75": "O88 1.75, O98 1.82, O77 1.86, O79 1.99, S108 2.32", "O79": "Al63 1.82, Al54 1.84, Al75 1.99", "H101": "S108 1.65", "S108": "H101 1.65, C107 1.83, Al75 2.32"}, "bader_charges_e": {"Al75": 2.56, "O79": -1.6, "H101": 0.42, "S108": -0.62}, "gap_eV": {"r²SCAN+rVV10": 2.9, "HSE06-D3(BJ)": 3.6}, "dipole_e_Å": -0.19, "other_bonds_since_the_reactants": "O78–Al87 formed"}, {"state": "the path's end", "is": "a minimum", "energy_eV": 0.3, "lengths_Å": {"H101–S108": 1.37, "O79–H101": 2.65, "S108–Al75": 2.43}, "bonded_neighbours_Å": {"Al75": "O88 1.76, O79 1.83, O98 1.85, O77 1.86, S108 2.43", "O79": "Al63 1.77, Al54 1.77, Al75 1.83", "H101": "S108 1.37", "S108": "H101 1.37, C107 1.82, Al75 2.43"}, "bader_charges_e": {"Al75": 2.56, "O79": -1.72, "H101": 0.12, "S108": -0.25}, "gap_eV": {"r²SCAN+rVV10": 3.07, "HSE06-D3(BJ)": 3.79}, "dipole_e_Å": 0.02, "other_bonds_since_the_reactants": "O78–Al87 formed"}, {"state": "the surface after the step", "is": "a minimum", "bonded_neighbours_Å": {"Al75": "O88 1.75, O98 1.85, O77 1.85, O79 1.86, O67 1.91", "O79": "Al54 1.75, Al63 1.76, Al75 1.86"}, "bader_charges_e": {"Al75": 2.58, "O79": -1.72}, "gap_eV": {"r²SCAN+rVV10": 2.62, "HSE06-D3(BJ)": 3.32}, "band_edges_from_the_vacuum_eV": {"r²SCAN+rVV10": {"highest_filled": -4.89, "lowest_empty": -2.27}, "HSE06-D3(BJ)": {"highest_filled": -5.41, "lowest_empty": -2.08}}, "dipole_e_Å": -0.38, "other_bonds_since_the_reactants": "O67–Al75 and O78–Al87 formed, and Al54–O67 parted"}, {"state": "the leaving gas", "is": "a molecule of C₆H₁₄S", "lengths_Å": {"H101–S108": 1.34}, "bonded_neighbours_Å": {"H101": "S108 1.34", "S108": "H101 1.34, C107 1.82"}, "bader_charges_e": {"H101": -0.06, "S108": 0.0}, "homo_lumo_gap_eV": {"r²SCAN+rVV10": 5.37, "HSE06-D3(BJ)": 5.77}}], "vibrations_at_its_top": {"method": "r²SCAN+rVV10, harmonic, with imaginary wavenumbers written as negative", "moving_atoms": "C6H14AlOS", "zero_point_energy_less_the_reactants_eV": -0.13, "wavenumbers_per_cm": [3104, 3089, 3074, 3054, 3038, 3031, 3022, 3007, 3003, 3001, 2999, 2977, 2969, 1499, 1488, 1487, 1477, 1467, 1462, 1458, 1395, 1384, 1381, 1345, 1333, 1329, 1324, 1304, 1280, 1269, 1229, 1222, 1195, 1124, 1107, 1074, 1071, 1022, 1008, 967, 900, 855, 824, 767, 731, 689, 669, 579, 514, 498, 490, 432, 404, 393, 342, 275, 262, 215, 183, 173, 152, 151, 133, 116, 94, 66, 61, 47, -1096]}, "positions_Å": {"the saddle": "Al54 9.59 4.44 13.84; Al63 10.80 1.24 13.73; Al75 9.02 2.50 15.61; O77 9.43 0.81 14.97; O79 10.50 2.92 14.36; O88 8.60 4.19 15.40; O98 7.55 1.62 16.22; H101 11.00 3.05 15.58; C102 14.47 4.12 23.02; C103 13.38 3.42 22.22; C104 12.99 4.21 20.97; C105 11.81 3.64 20.20; C106 11.48 4.52 19.00; C107 10.33 4.07 18.12; S108 10.76 2.59 17.14; H109 14.79 3.54 23.88; H110 14.13 5.10 23.37; H111 15.35 4.30 22.39; H112 12.50 3.27 22.85; H113 13.71 2.42 21.93; H114 12.76 5.24 21.27; H115 13.86 4.28 20.31; H116 10.93 3.57 20.85; H117 12.03 2.62 19.87; H118 12.38 4.64 18.38; H119 11.23 5.52 19.37; H120 9.46 3.80 18.72; H121 10.02 4.84 17.42", "the surface after the step": "Al54 9.81 4.59 13.87; Al63 10.78 1.29 13.71; O67 7.62 2.85 13.41; Al75 8.70 2.58 14.96; O77 9.36 0.84 14.88; O79 10.34 2.94 14.16; O88 8.65 4.29 15.33; O98 7.51 1.75 16.10"}}], "other_sorts_that_were_searched": [{"sort": "loss of an alkene", "equation": "C₆H₁₃S* → C₆H₁₂ + S* + H*", "outcome": "The potential ranked it behind those above, so DFT didn't follow it."}], "rates": {"about": "Rates are by transition-state theory, from each named method's energies on r²SCAN+rVV10's structures, with a value for each temperature. The spread is the range of the methods' logarithms. rev-vdW-DF2 and optB88-vdW are close kin, so their agreement shows little. Gases are ideal, with their translation, rigid rotation, symmetry number and spin. Calculated vibrations are r²SCAN+rVV10's harmonic ones, of the whole molecule and of the surface's light atoms that it engages. A small imaginary one counts as real, and any under 50 cm⁻¹ is raised to that. Every site is taken to cover 0.2 nm², to match the calculated one, to ignore its neighbours and to trap each molecule that strikes it while it's empty. Desorption follows from that by detailed balance. “At once” marks a constant over kT/h, about 10¹³ s⁻¹, where this theory fails and no spread is given. A reaction's rate is how fast an unreacted site is converted for good, if that were its only reaction. A layer's group that leaves as a molecule counts as lost only once it's in the gas. Tunnelling, other conformers and a weakly bound molecule's free gliding are left out, so the spread isn't the whole error. These are single steps on an ideal face, and not rates of growth.", "celsius": [150, 250, 350, 450], "reactions": [{"equation": "C₆H₁₃S* + H* → HexSH", "vibrations": "calculated", "over_its_transition_state": {"log10_prefactor_per_second_at_250_C": 13.4, "arrhenius_activation_energy_eV_at_250_C": {"r²SCAN+rVV10": 0.96, "rev-vdW-DF2": 0.97, "optB88-vdW": 1.02, "HSE06-D3(BJ)": 0.96, "ωB97M-V": 1.06}, "log10_rate_constant_per_second": {"r²SCAN+rVV10": [1.9, 4.1, 5.6, 6.7], "rev-vdW-DF2": [1.8, 4.0, 5.5, 6.6], "optB88-vdW": [1.3, 3.6, 5.1, 6.3], "HSE06-D3(BJ)": [1.9, 4.1, 5.6, 6.7], "ωB97M-V": [0.7, 3.1, 4.8, 6.0], "spread": [1.2, 1.0, 0.8, 0.7]}}, "log10_reverse_rate_constant_per_second": {"r²SCAN+rVV10": [4.5, 6.1, 7.1, 7.9], "rev-vdW-DF2": [4.7, 6.3, 7.3, 8.0], "optB88-vdW": [4.0, 5.7, 6.8, 7.6], "HSE06-D3(BJ)": [4.3, 5.9, 7.0, 7.8], "ωB97M-V": [3.0, 4.9, 6.1, 7.0], "spread": [1.7, 1.4, 1.2, 1.0]}, "desorption_of_its_by_product": {"log10_prefactor_per_second_at_250_C": 19.3, "arrhenius_activation_energy_eV_at_250_C": {"r²SCAN+rVV10": 1.33, "rev-vdW-DF2": 1.38, "optB88-vdW": 1.78, "HSE06-D3(BJ)": 1.32, "ωB97M-V": 1.52}, "log10_rate_constant_per_second": {"r²SCAN+rVV10": [3.5, 6.5, 8.6, 10.0], "rev-vdW-DF2": [2.9, 6.0, 8.1, 9.7], "optB88-vdW": [-1.9, 2.2, 4.9, 6.9], "HSE06-D3(BJ)": [3.5, 6.6, 8.6, 10.1], "ωB97M-V": [1.2, 4.7, 7.1, 8.7], "spread": [5.4, 4.4, 3.7, 3.2]}}, "log10_rate_per_site_per_second": {"r²SCAN+rVV10": [0.8, 4.0, 5.6, 6.7], "rev-vdW-DF2": [-0.1, 3.6, 5.5, 6.6], "optB88-vdW": [-4.6, 0.1, 3.3, 5.5], "HSE06-D3(BJ)": [1.1, 4.0, 5.6, 6.7], "ωB97M-V": [-1.1, 2.8, 4.7, 6.0], "spread": [5.7, 3.9, 2.3, 1.2]}}]}, "run_times": ["r²SCAN+rVV10 relaxation, with the learned potential PET-MAD choosing the steps, 2 runs (180 to 201 atoms): 46 to 102 s each on 16 vCPUs (AMD EPYC).", "r²SCAN+rVV10 single point, with a search for lower electronic states, 6 runs (180 to 201 atoms): 52 to 337 s each on 16 vCPUs (AMD EPYC, Intel Xeon).", "search for the step's paths with the learned potential PET-MAD and D3(BJ), 2 runs (201 atoms): 4,295 to 5,373 s each on 32 vCPUs (Intel Xeon).", "r²SCAN+rVV10 search for saddles and their ends in the DFT code, with the learned potential PET-MAD choosing the steps (201 atoms): 911 s on 16 vCPUs (Intel Xeon).", "r²SCAN+rVV10 relaxation of a molecule in the DFT code, with the learned potential PET-MAD choosing the steps (21 atoms): 61 s on 8 vCPUs (Intel Xeon).", "r²SCAN+rVV10 single point of a molecule in the DFT code, with a search for lower electronic states (21 atoms): 47 s on 8 vCPUs (AMD EPYC).", "rev-vdW-DF2 single point of a molecule in the DFT code, with a search for lower electronic states (21 atoms): 29 s on 8 vCPUs (AMD EPYC).", "optB88-vdW single point of a molecule in the DFT code, with a search for lower electronic states (21 atoms): 28 s on 8 vCPUs (AMD EPYC).", "HSE06-D3(BJ) single point of a molecule in the DFT code, with a search for lower electronic states (21 atoms): 10 s on one H100.", "ωB97M-V single point of a molecule in the DFT code, with a search for lower electronic states (21 atoms): 15 s on one H100.", "rev-vdW-DF2 single point, with a search for lower electronic states (201 atoms): 54 s on 16 vCPUs (AMD EPYC).", "optB88-vdW single point, with a search for lower electronic states (201 atoms): 78 s on 16 vCPUs (Intel Xeon).", "HSE06-D3(BJ) single point, with a search for lower electronic states (201 atoms): 16 s on one H100.", "ωB97M-V single point, with a search for lower electronic states (201 atoms): 34 s on one H100.", "rev-vdW-DF2 single points on 3 structures in the DFT code, with a search for lower electronic states (201 atoms): 135 s on 16 vCPUs (AMD EPYC).", "optB88-vdW single points on 3 structures in the DFT code, with a search for lower electronic states (201 atoms): 135 s on 16 vCPUs (AMD EPYC).", "HSE06-D3(BJ) single points on 3 structures in the DFT code, with a search for lower electronic states (201 atoms): 45 s on one H100.", "ωB97M-V single points on 3 structures in the DFT code, with a search for lower electronic states (201 atoms): 91 s on one H100.", "r²SCAN+rVV10 force constants by finite differences in the DFT code, 9 runs (180 to 201 atoms): 214 to 3,088 s each on 16 vCPUs (AMD EPYC, Intel Xeon).", "r²SCAN+rVV10 force constants by finite differences in the DFT code (21 atoms): 741 s on 8 vCPUs (AMD EPYC)."]}